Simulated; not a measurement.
{"formula": "Cr3Sn2Se8", "space_group": "C2/m", "property": "relaxed structure and formation energy", "method": {"name": "r²SCAN", "program": "dft", "known_error": "On magnetic metals in our tests, it missed measured formation enthalpies by 0.08 eV per atom and volumes by 2% on average. Its competing phases and elements may have used any of our builds. Put on one zero, their energies agreed within 0.13 meV per atom in nine of ten, but about one magnetic run in fifty ended in another state."}, "notes": ["A learned potential took the relaxation's first steps, and DFT finished it. No distortion of lower symmetry was looked for, except any that an order of spins or orbitals brings, so the crystal may be unstable against one.", "The values with spin–orbit coupling rest on a further run, with no atom moved and the spins started along c. All the others leave it out.", "The hull is built from a list of measured and predicted phases of these elements, in the same method. Most of those were relaxed by a learned potential and then loosely by DFT, which in a few left the potential's cell as it was.", "In our tests the cohesive energies of 22 transition metals missed by 0.4 eV per atom on average, and a compound carries its elements' errors in proportion.", "The states at the Fermi level are averaged over about 0.1 eV.", "A label such as Cr1 counts that element's sites, in the structure's order.", "The formation energy is relative to antiferromagnetic bcc Cr, grey Sn and trigonal Se.", "Our list of phases has no other structure of this formula, so none was compared.", "Without a U, r²SCAN can turn an insulating sulfide or selenide with moments into a metal, as r²SCAN did GaV₄S₈ in our tests, though most such metals had no gap in HSE06 either.", "r²SCAN can give a metal moments that are too large, or that the real one lacks, and can choose the wrong order."], "structure": {"cell": {"a": 13.28, "b": 7.543, "c": 6.471, "beta": 108.34}, "sites": [["Cr", "2a", 0, 0, 0], ["Cr", "4h", 0, 0.2502, 0.5], ["Sn", "4i", 0.2449, 0, 0.4757], ["Se", "4i", 0.1101, 0, 0.7333], ["Se", "4i", 0.3877, 0, 0.2732], ["Se", "8j", 0.1123, 0.2461, 0.2453]], "relaxed_in": "r²SCAN", "before_relaxation": {"source": "a calculated one from the Alexandria database", "space_group": "C2/m", "cell": {"a": 13.641, "b": 7.602, "c": 6.463, "beta": 108.74}, "sites": [["Cr", "2a", 0, 0, 0], ["Cr", "4h", 0, 0.2524, 0.5], ["Sn", "4i", 0.2447, 0, 0.4815], ["Se", "4i", 0.1027, 0, 0.7318], ["Se", "4i", 0.389, 0, 0.2792], ["Se", "8j", 0.1069, 0.2425, 0.2452]]}}, "values": {"formation_energy_eV_per_atom": -0.627, "energy_above_hull_meV_per_atom": 37, "cohesive_energy_eV_per_atom": 3.49, "band_gap_eV": 0.0, "states_at_fermi_level_per_eV_per_atom": 0.08, "unenhanced_sommerfeld_coefficient_mJ_per_K2_per_mol_of_atoms": 0.19, "density_g_per_cm3": 5.53, "volume_Å3_per_atom": 23.67, "magnetic_order": "antiferromagnetic", "kind_of_order_is_decided_in_this_method": true, "net_moment_μB_per_formula_unit": 0.0, "formation_energy_with_spin_orbit_eV_per_atom": -0.624, "band_gap_with_spin_orbit_eV": 0.0, "states_at_fermi_level_with_spin_orbit_per_eV_per_atom": 0.08, "dimensions_of_bonding": 3, "is_polar": false, "nearest_neighbours_Å": {"Cr–Se": 2.55, "Sn–Se": 2.62}, "neighbours": {"Cr1": "6 Se at 2.59 Å [CrSe₆ octahedron, angles 86 to 94°]", "Cr2": "6 Se (2 at 2.55, 2 at 2.56 and 2 at 2.57 Å) [CrSe₆ octahedron, angles 85 to 95°]", "Sn": "6 Se at 2.62 to 2.89 Å [SnSe₆ octahedron, uneven bonds, angles 83 to 100°]", "Se1": "3 Cr (2 at 2.57 and 1 at 2.59 Å) and 1 Sn at 2.80 Å", "Se2": "2 Cr at 2.56 Å and 1 Sn at 2.62 Å", "Se3": "2 Cr at 2.55 and 2.59 Å and 2 Sn at 2.67 and 2.89 Å"}, "shortest_distances_of_other_pairs_Å": {"Cr–Sn": 3.71, "Cr–Cr": 3.75, "Sn–Sn": 3.78}, "lowest_mixture_of_other_formulas": [{"formula": "Cr2Se3", "space_group": "R-3", "share_of_atoms": 0.577, "formation_energy_eV_per_atom": -0.834, "structure_is_from": "the Materials Project"}, {"formula": "SnSe2", "space_group": "P-3m1", "share_of_atoms": 0.346, "formation_energy_eV_per_atom": -0.426, "structure_is_from": "the Materials Project"}, {"formula": "SnSe", "space_group": "Pnma", "share_of_atoms": 0.077, "formation_energy_eV_per_atom": -0.455, "structure_is_from": "the Materials Project"}], "energy_above_that_mixture_meV_per_atom": 37}, "notes_on_the_results": {"notes": ["Through its 6 Se, Cr1 shares edges with 4 Cr and 2 Sn, and corners with 6 Sn. Through its 6 Se, Cr2 shares edges with 4 Cr and 4 Sn. Through its 6 Se, Sn shares edges with 5 Cr and 2 Sn, and corners with 3 Cr.", "In its magnetic order, a distortion shifts atoms by up to 0.05 Å, which is averaged out in the structure that is given. Before that averaging, Cr1 has 6 Se (3 at 2.57 and 3 at 2.61 Å).", "It has no gap, as the valence and conduction bands overlap, by at least 0.23 eV.", "With spin–orbit coupling it has no gap, as the valence and conduction bands overlap by at least 0.20 eV. Without it there is none, as they overlap by at least 0.23 eV. The two overlaps come from different k-points, so a change in them needn't all be the coupling's."]}, "run_times": {"relaxation_and_ground_state": ["The learned potential PET-OMat, first guess at the structure, which DFT may not use (13 atoms): 7 s on 4 vCPUs (AMD EPYC).", "r²SCAN single point (13 atoms, 32 k-points, spin-polarised): 18 s on 4 vCPUs (AMD EPYC).", "r²SCAN single point, 21 runs (spin-polarised): from 11 s (13 atoms, 144 k-points, light settings) to 75 s (26 atoms, 160 k-points) on 16 vCPUs (AMD EPYC), summing to 10 min.", "r²SCAN relaxation, 4 runs (spin-polarised): from 33 s (13 atoms, 135 k-points, 6 steps) to 66 s (26 atoms, 64 k-points, 6 steps) on 16 vCPUs (AMD EPYC), summing to 3.0 min.", "r²SCAN single point with band energies, 2 runs (26 atoms, 160 k-points, spin-polarised): 1.9 min (bands at 22 k-points) and 4.5 min (bands at 140 k-points) on 16 vCPUs (AMD EPYC).", "r²SCAN single point with density of states (26 atoms, 32 k-points, 256-point k-mesh for the density of states, spin-polarised): 1.7 min on 16 vCPUs (AMD EPYC).", "r²SCAN+SOC single point with density of states (26 atoms, 32 k-points, 256-point k-mesh for the density of states): 5.3 min on 16 vCPUs (AMD EPYC).", "r²SCAN+SOC single point with band energies (26 atoms, 32 k-points, bands at 13 k-points): 2.2 min on 16 vCPUs (AMD EPYC).", "Together these used 7.7 vCPU-hours."]}}